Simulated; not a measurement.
{"formula": "PbNi(SeO3)2", "space_group": "Pnma", "property": "magnetic ordering temperature, exchange couplings and magnons", "method": {"name": "r²SCAN+U (U = 2.4 eV on Ni) fit to collinear orders' energies, with a classical Monte Carlo", "program": "The DFT code and UppASD 6.0.2", "known_error": "On oxides and fluorides with a U it was mostly too low, and came within a quarter of the measured ordering temperature for 7 of 9 in our first test but only 1 of 11 in a second, where it gave 0.1 to 2 times the measured one, and it was far too high for a ferromagnetic iodide."}, "notes": ["These values belong to the calculated collinear order, which may well not be the real one, and another order would have others.", "The couplings are from the energies of collinear orders, with the relaxed crystal held. 15 runs were made, in cells of up to 80 atoms. The k-meshes have 12 to 24 points.", "The model leaves out anisotropy, which can hold a collinear order against a small gain.", "The Curie–Weiss temperature is much rougher than an ordering temperature, and can have the wrong sign where couplings compete.", "A coupling's neighbours are the number of such pairs that an atom of its first site has, on average.", "With the same couplings, quantum spins S would have mean-field and Curie–Weiss temperatures (S + 1)/S times as large as these classical ones.", "With a U the couplings and magnons may still be too strong. Classical spins order too low, which can hide that in the temperature.", "The values leave out spin–orbit coupling.", "The remaining notes are on the crystal's structure and ground state.", "In our tests on oxides of divalent Mn or Ni, the gap in r²SCAN with a U was mostly too narrow, by up to 1.8 eV.", "With spin–orbit coupling a gap in r²SCAN+U is usually too narrow, so it needn't be nearer the real one than the gap without.", "r²SCAN+U can choose the wrong magnetic order, or give one to a crystal that really has none."], "caution": "Some of these results are doubtful; see the notes after them.", "structure": {"cell": {"a": 12.779, "b": 5.463, "c": 7.89}, "sites": [["Pb", "4c", 0.1227, 0.25, -0.0026], ["Ni", "4c", 0.4028, 0.25, 0.7989], ["Se", "4c", 0.2074, 0.25, 0.5045], ["Se", "4c", 0.4294, 0.25, 0.2021], ["O", "4c", 0.3388, 0.25, 0.5552], ["O", "4c", 0.4877, 0.25, 0.0145], ["O", "8d", 0.0078, 0.5099, 0.8056], ["O", "8d", 0.2084, 0.0069, 0.3687]], "relaxed_in": "r²SCAN+U (U = 2.4 eV on Ni)", "starting_structure": "a measured one from the Crystallography Open Database"}, "values": {"neel_temperature_K": null, "mean_field_temperature_K": null, "curie_weiss_temperature_K": -23, "model_keeps_the_order": false, "magnon_bandwidth_meV": null, "mean_spins_with_what_they_induce_μB": {"Ni": 2.0}, "chief_couplings": [{"pair": "Ni–Ni", "distance_Å": 4.87, "neighbours": 2, "spins": "parallel", "J_meV": 0.35}, {"pair": "Ni–Ni", "distance_Å": 5.46, "neighbours": 2, "spins": "parallel", "J_meV": -0.91}, {"pair": "Ni–Ni", "distance_Å": 5.99, "neighbours": 2, "spins": "parallel", "J_meV": -0.02}, {"pair": "Ni–Ni", "distance_Å": 6.19, "neighbours": 4, "spins": "opposed", "J_meV": -1.22}, {"pair": "Ni–Ni", "distance_Å": 6.44, "neighbours": 2, "spins": "opposed", "J_meV": 0.03}, {"pair": "Ni–Ni", "distance_Å": 7.89, "neighbours": 2, "spins": "parallel", "J_meV": 0.01}, {"pair": "Ni–Ni", "distance_Å": 8.44, "neighbours": 4, "spins": "opposed", "J_meV": 0.0}]}, "ground_state": {"method": "r²SCAN+U", "program": "dft", "energy_above_hull_meV_per_atom": 0, "magnetic_order": "antiferromagnetic"}, "notes_on_the_results": {"notes": ["They are fitted to E = −Σ J e·e over pairs of unit vectors, so a positive J favours parallel spins. There are 7 couplings, out to 8.4 Å, which take in those of longer bonds. The fit misses the energies by 0.00 meV per spin, where those energies span 5.5 meV per spin.", "All of one atom's couplings add up to: Ni +3.67 meV. In such a sum each counts as positive where it favours this order. In the model, parallel spins lie 4.8 meV per spin above this order, with the structure held.", "Cooled in UppASD, the model ends in a spiral or canted state, 0.11 meV per spin below this order. That gain is 5.6% of the cooled state's energy. In that state the Ni–Ni pairs at 5.46 Å that are parallel in this order have a mean cosine of +0.12, and the Ni–Ni pairs at 6.19 Å that are opposed in this order have a mean cosine of −0.75.", "In a classical Monte Carlo (UppASD) the cooled state orders at 7.0 K, against 15 K in mean field. Since that state isn't the collinear order that was calculated, neither of its temperatures is given as a value.", "The remaining notes are on the crystal's structure and ground state.", "The ground state's band edges weren't searched for again with spin–orbit coupling, so its gap with that may be too wide."]}, "run_times": {"this_property": ["r²SCAN+U single point, 15 runs (spin-polarised): from 25 s (40 atoms, 24 k-points) to 78 s (80 atoms, 16 k-points) on 16 vCPUs (Intel Xeon), summing to 13 min.", "UppASD, classical Heisenberg Monte Carlo temperature scan with the model's ground state (4 spins and 36 couplings per cell, supercells of some thousands of spins): 21 s on 16 vCPUs (AMD EPYC).", "Together these used 3.5 vCPU-hours."]}}